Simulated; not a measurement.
{"formula": "BaTiF6", "space_group": "R-3m", "property": "point defect", "of": {"defect": "La on Ba's site"}, "method": {"name": "r²SCAN supercell at one k-point, searched from several starting structures in PBEsol, corrected for its size, and set against HSE06's band edges", "program": "VASP 6.6.1, with our DFT code for the band edges and the permittivity, and pydefect 0.10.1 for the correction", "known_error": "Twenty donors' levels were 0.15 eV from measured ones on average, but the seven deeper than 0.1 eV were 0.4 off and the worst 1.4; formation energies were 0.5 eV off for Schottky and Frenkel pairs, nearly all in halides, and a like calculation of neutral oxygen vacancies was 0.8 eV off."}, "notes": ["Charges from +1 to −1 were calculated, in a supercell of 64 atoms whose images lie 9.8 Å apart. There, at one mean-value k-point, away from Γ, VASP relaxed eleven defect structures with PBEsol, and then, with r²SCAN, the best at each charge that the defect held. A relaxation stops, often at its first step in the second functional, once it is predicted to gain under 4 meV more in the first or 8 meV in the second, and that gain is counted. One that runs out of steps may have up to 50 meV left. The size correction (after Kumagai and Oba) uses a static permittivity of 9.7 to 12.2 by axis.", "Only the nearest neighbours are listed, so longer bonds may be left out.", "The remaining notes are on the crystal's structure and ground state.", "The gap of a halide in r²SCAN is typically 25 to 35% too narrow, by our tests."], "caution": "Some of these results are doubtful; see the notes after them.", "structure": {"cell": {"a": 7.408, "c": 7.224}, "sites": [["Ba", "3a", 0, 0, 0], ["Ti", "3b", 0, 0, 0.5], ["F", "18h", 0.1163, 0.8837, 0.6562]], "relaxed_in": "r²SCAN", "starting_structure": "a calculated one from the Materials Project"}, "values": {"stable_charges": null, "transition_levels": null}, "ground_state": {"method": "r²SCAN", "program": "our DFT code", "energy_above_hull_meV_per_atom": 0, "magnetic_order": "none"}, "notes_on_the_results": {"notes": ["The band edges are HSE06's, by our DFT code, 6.7 eV apart. Aligned by the mean electrostatic potential, HSE06's valence-band top lies 1.05 eV below r²SCAN's, and its conduction-band bottom 0.65 eV above r²SCAN's, whose gap is 5.01 eV with the supercell's settings. Unless it is said below, a deep level stays put while those edges move, so its depth changes by that edge's shift.", "The defect's levels aren't settled, since at a charge of −1 a run didn't finish or didn't settle.", "The study goes on without counting those runs of the defect, so none of the numbers below is settled. As the Fermi level rises through the gap, the defect's charge goes from +1 to 0. (+1/0) lies 4.62 eV above the valence-band top and 2.09 eV below the conduction-band bottom: its electron traps itself on a single Ti (one with 6 F neighbours). That comes from the closed shell's own orbital, counted from the band edge, which avoids the self-interaction that spreads such a carrier. This level moves with that edge, so HSE06's shift is no part of its depth.", "At a charge of +1, it has 12 F at 2.59 to 2.66 Å, where Ba had 12 F at 2.79 to 2.90 Å. At a charge of 0 the defect has the trapped electron. 89% of its orbital is on one Ti. The Ti's 6 bonds to F, of 1.85 to 1.91 Å, lengthen by between 0.04 and 0.13 Å.", "Formation energy, not settled: −1.72 eV with the Fermi level in mid-gap (−5.08 eV at the valence-band top and −0.46 eV at the conduction-band bottom), under the conditions of growth that favour the defect most, with chemical potentials, counted from the elements at 0 K, of −6.71 eV for La and −5.86 eV for Ba, in equilibrium with solid LaF₃ from the Materials Project and solid TiF₃ from the Materials Project. Where the energy is below zero, the defect would form until it had moved the Fermi level.", "At a charge of 0 the defect can capture a hole from the valence-band top, which frees 4.62 eV. Its luminescence isn't settled, since its levels aren't, so these numbers are only for information. The atoms then move, by 3.1 amu^½ Å in mass-weighted distance, and give 1.40 eV to phonons, so the emission peaks at 3.22 eV. Of that relaxation, 0.47 eV is the correction for the cell's size, mostly for the ions' polarisation beyond it. The motion and its forces are only those within the cell. By the forces that set off that motion, the phonons' mean energy is 54 meV, and so the Huang–Rhys factor is 26. That makes the band 0.65 eV wide at half its height in the cold, and 0.73 eV at 300 K. The two states' parabolas cross 1.8 eV up, which is the classical barrier to capture without light. Any error in HSE06's gap passes into these energies.", "At a charge of −1 at least one starting structure didn't settle, or rearranged the whole cell, and is left out. Where La has a partly filled d or f shell, its levels are less sure, since r²SCAN misplaces such a shell. At a charge of −1 the extra electrons spread widely from each of the search's usual starting structures that settled in PBEsol, whose conduction band lies too low. So four distorted starting structures were relaxed again at a k-point where that band lies 0.07 eV higher. None gave a settled structure with those electrons localised in the gap. A DX centre isn't ruled out."]}, "run_times": {"this_property": ["Our DFT code, r²SCAN single point (8 atoms, 100 k-points): 6 s on 4 vCPUs (AMD EPYC).", "Our DFT code, HSE06 single point with band energies (8 atoms, 54 k-points, bands at 1 k-point): 15 s on 16 vCPUs (AMD EPYC).", "Our DFT code, r²SCAN single point with band energies (8 atoms, 160 k-points, bands at 4 k-points): 6 s on 4 vCPUs (AMD EPYC).", "Our DFT code, r²SCAN DFPT Γ-point phonons, permittivity and Born charges with their ground state (8 atoms, 100 k-points, further k-points of its own for the field's response): 16 s on 16 vCPUs (AMD EPYC).", "pydefect, finite-size charge corrections, 15 runs: 2 to 3 s each on 4 vCPUs (AMD EPYC), summing to 35 s.", "Its runs, timed or not, include those on the perfect crystal, and any on an element, but not those behind its hull of competing phases."]}}